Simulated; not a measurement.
{"formula": "RbAcSiO4", "space_group": "P2_1/m", "property": "effective masses", "method": {"name": "r²SCAN without spin–orbit coupling or phonons, as the bare bands' conductivity masses, averaged over each edge's carriers at 300 K", "program": "The DFT code and BoltzTraP2 26.3.1"}, "notes": ["A carrier's mass is the harmonic mean over directions.", "The distance to the next band is the least at one k-point, among the states within 0.1 eV of the edge.", "Spin–orbit coupling on its heavy atoms can change the masses markedly.", "Coordinates of k are in the reciprocal axes of the conventional cell.", "The remaining notes are on the crystal's structure and ground state.", "The gap in r²SCAN is typically 20 to 30% too narrow, by our tests."], "caution": "Some of these results are doubtful; see the notes after them.", "values": {"electron_mass_mₑ": 0.46, "electron_masses_by_direction_mₑ": {"along [101]": 0.44, "along b": 0.45, "at 15° from [10−1]": 0.47}, "electron_density_of_states_mass_mₑ": 0.45, "effective_density_of_conduction_states_at_300_K_per_cm3": 7.6e+18, "conduction_bottom_at": "Γ", "distance_to_the_next_conduction_band_eV": 1.15, "hole_mass_mₑ": 4.3, "hole_masses_by_direction_mₑ": {"along b": 2.0, "at 12° from [101]": 6.8, "at 2° from [10−1]": 20}, "hole_density_of_states_mass_mₑ": 7.9, "effective_density_of_valence_states_at_300_K_per_cm3": 5.6e+20, "valence_top_at": "near k = (0.03, 0.31, −0.03)", "distance_to_the_next_valence_band_eV": 0.0}, "structure": {"cell": {"a": 6.092, "b": 5.642, "c": 7.731, "beta": 103.39}, "sites": [["Rb", "2e", 0.2221, 0.25, 0.4374], ["Ac", "2e", 0.26, 0.25, 0.941], ["Si", "2e", 0.7298, 0.25, 0.8241], ["O", "2e", 0.8829, 0.25, 0.0313], ["O", "2e", 0.904, 0.25, 0.694], ["O", "4f", 0.4382, 0.5204, 0.1954]], "relaxed_in": "r²SCAN", "starting_structure": "a calculated one from the Alexandria database"}, "ground_state": {"method": "r²SCAN", "program": "dft", "energy_above_hull_meV_per_atom": 29, "magnetic_order": "none"}, "notes_on_the_results": {"notes": ["A check of the slopes at some points suggests that the interpolation makes the holes about 13% too heavy."], "on_the_method": {"known_error": "We have no test on bands as narrow as its holes', whose masses depend strongly on the functional, and whose real carriers often hop as small polarons, while in our tests the electrons' masses of 12 semiconductors were 8% off HSE06's."}}, "run_times": {"this_property": ["r²SCAN single point with band energies, 6 runs (14 atoms, 36 k-points): from 9 s (bands at 63 k-points) to 41 s (bands at 320 k-points) on 16 vCPUs, summing to 2.4 min.", "r²SCAN single point with band energies (14 atoms, 36 k-points, bands at 1 k-point): 15 s on 4 vCPUs (Intel Xeon).", "BoltzTraP2, band interpolation and Boltzmann transport (14 atoms, 6 bands, 733 irreducible k-points): 24 s on 4 vCPUs (AMD EPYC).", "Together these used 40 vCPU-minutes."]}}